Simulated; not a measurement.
{"fragment": "CH3", "formula": "CH3", "covered_by": "F*, 12 in the cell, or 10.7 a nm²", "face": "Mo(110)", "about": "Part of a network of reactions for the thermal atomic layer deposition of Mo on itself. The slab was cut from the crystal at rev-vdW-DF2's lattice (a = 3.149 Å), and is 6.7 Å thick, with its lowest 50% of atoms held. In rev-vdW-DF2's tests of this slab with Cl, CO and an adatom, a finer k-mesh than the energies' moved an energy of adsorption by up to 0.03 eV (1.5%), a wider cell (where the site was the same) by 0.02 eV (0.8%), and more held layers by 0.02 eV (0.9%), where the percentages are of those energies' mean size. ", "method": "Plane-wave PAW DFT in our DFT code. rev-vdW-DF2 made the structures and vibrations, from starts that learned potentials proposed, and r²SCAN+rVV10, optB88-vdW and RPBE are single points on those structures. optB88-vdW is close kin to rev-vdW-DF2, so their agreement shows little. RPBE has no dispersion, so it binds large fragments too weakly, to the slab and to each other. A star marks what is adsorbed. Energies are electronic, with no zero-point energy unless they say so. PET-MAD ran with D3 dispersion. The slab is Mo64, with its lowest 32 atoms held, in a cell of 1.12 nm² by 22.5 Å, with a dipole correction. Its k-mesh is 2×2 shifted for structures and 3×3 for energies, which are extrapolated from a Gaussian smearing of 0.2 eV. Each energy had a search for lower electronic states. rev-vdW-DF2's also tested for a magnet, and the other methods have spin only where it found one. In a bond or a structure the slab's atoms are marked (s) and the layer's (l), and z is from the slab's highest atom under the layer alone. Atoms count as bonded within 1.22 times the sum of their covalent radii plus 0.1 Å, and hollows of different stacking aren't told apart. Wavenumbers are with the slab held still, so by the reduced mass the stretch of a bond to one of its atoms is too low, by up to about half where that atom is much the lighter. The layer is held still too, so the stretch of a heavy atom's bond to one of its light atoms can be several times too low. The layer's copies are spectators, and whatever the equation names is added to them. Every structure has that same count, which stay whole on the slab but are arranged anew, and its energy is taken against the layer alone, as its own search arranged it, which needn't be the lowest way. What is added can squeeze the spectators into the rest of a small cell, which can cost more than on a wide face at this coverage. Only a metal atom that is added, bare or in a complex, may bond to spectators, and not if one of its ligands is their like. Any other bond to one counts as another species, and so as another step. Whether such a layer would form, or last at a process's temperature, isn't tested here.", "the_layer_alone_in_rev-vdW-DF2": {"copies_by_their_bonds": {"F to 3 Mo": 8, "F to 2 Mo": 4}}, "known_errors": ["Against 9 binding energies of H, O and small molecules on Ru, Rh and Ir, derived from measurements, the mean absolute error was 0.33 eV (29% of the mean size) in rev-vdW-DF2, 0.49 (43%) in r²SCAN+rVV10, 0.33 (29%) in optB88-vdW and 0.29 (25%) in RPBE. In rev-vdW-DF2, all of them were too strong. RPBE's error is mostly that of NH₃ and two alkanes, which it binds too weakly or not at all. In rev-vdW-DF2, 7 differences between them of over 0.2 eV (0.61 on average) were 25% off, and 100% had the right sign. So rev-vdW-DF2 missed our pass mark (0.2 eV and 25%, with differences under 50% off and 85% right in sign). Trends between faces are barely tested. No measured case had a halogen, a precursor or a large ligand, or was on Mo or a compound.", "That check is of clean faces. Among spectators only two values were checked, water's binding among O on Ru and CO's barrier to burning among O on Rh (with 0.44 of a layer, against the measured 0.5), and the mean absolute error was 0.18 eV (20% of the mean size) in rev-vdW-DF2, 0.33 (37%) in r²SCAN+rVV10, 0.18 (21%) in optB88-vdW and 0.27 (30%) in RPBE. These are too few for a pass.", "A lower arrangement may exist. A fragment that is no step's reactant has seldom had such a start.", "Of 161 random states and tops on covered faces, a search twice as long from another seed found one lower by over 0.1 eV for 29 (18%), by 1.12 eV at most, and only a higher one for 25. It found one for 1 of the 2 that had none.", "In 14 random cases with no spin in the narrower cells, VASP's r²SCAN+rVV10 gave the saddles' heights over their two ends within 0.008 eV of this program's on average (1.0% of their mean size), and 0.04 eV at worst."], "search": "The learned potential PET-MAD relaxed 72 starts, and then 32 changes to the lowest. Some were set aside, as it bonded to a spectator (10 starts). Another learned potential relaxed the lowest again. DFT relaxed 5 of the proposed structures.", "reaction": "CH3(g) → CH3*", "its_energy_eV": {"covered": {"rev-vdW-DF2": -2.34, "r²SCAN+rVV10": -2.32, "optB88-vdW": -2.26, "RPBE": -1.63, "range": "0.71 eV, 33% of their mean size (0.08 eV without RPBE)", "signs": "agree"}, "clean": {"rev-vdW-DF2": -2.68, "r²SCAN+rVV10": -2.65, "optB88-vdW": -2.58, "RPBE": -2.04}}, "rise_from_the_clean_face_eV": {"rev-vdW-DF2": 0.34, "r²SCAN+rVV10": 0.33, "optB88-vdW": 0.31, "RPBE": 0.41, "range": "0.10 eV, 29% of their mean size (0.03 eV without RPBE)", "signs": "agree"}, "in_rev-vdW-DF2": {"bonded": "C to 3 Mo", "bonded_on_the_clean_face": "C to 3 Mo", "bonds_to_the_slab_Å": {"C1–Mo(s)": [2.32, 2.47, 2.5]}, "own_bonds_Å": {"C1–H2": 1.11, "C1–H3": 1.11, "C1–H4": 1.11}, "bader_charge_e": -0.35, "bader_charges_e": {"C1": -0.51, "H2": 0.05, "H3": 0.06, "H4": 0.06}, "work_function_eV": {"the_layer_alone": 5.59, "with_it": 5.38}, "wavenumbers_cm-1": "198 241 347 372 536 577 1231 1319 1361 2828 2892 2926", "to_the_nearest_spectators_Å": ["H4–F(l) 2.41", "H2–F(l) 2.45", "H4–F(l) 2.53"], "structure_Å": "C1 0.00 0.00 1.79; H2 0.89 0.45 2.28; H3 -0.86 0.63 2.13; H4 -0.14 -0.97 2.32; Mo(s) -0.07 -1.75 0.05; Mo(s) -0.98 0.69 -0.19; Mo(s) 1.69 0.64 0.06; F(l) 0.91 -2.99 1.52; F(l) 3.24 0.37 1.58; F(l) -1.67 -2.74 1.36"}, "run_times": ["a search for a fragment's layers with the learned potential PET-MAD (90 atoms): 5,253 s on 16 vCPUs (AMD EPYC).", "anneals by molecular dynamics, and relaxations with a learned potential, and not DFT (76 atoms): 202 s on one shared H100.", "relaxations with a learned potential, and not DFT, 2 runs (76 to 80 atoms): 2 s each on one shared H100.", "rev-vdW-DF2 relaxation of a slab in our DFT code, 10 runs (76 to 80 atoms): 44 to 490 s each on 16 vCPUs (AMD EPYC, Intel Xeon).", "rev-vdW-DF2 single point on a slab in our DFT code, with a search for lower electronic states, 3 runs (76 to 80 atoms): 23 to 1,133 s each on 16 vCPUs (AMD EPYC, Intel Xeon).", "a search for a fragment's poses with the learned potential PET-MAD (68 atoms): 51 s on 16 vCPUs (AMD EPYC).", "a search for a fragment's poses among spectators with the learned potential PET-MAD (80 atoms): 228 s on 16 vCPUs (Intel Xeon).", "r²SCAN+rVV10 single point on a slab in our DFT code, with a search for lower electronic states, 2 runs (76 to 80 atoms): 183 to 188 s each on 16 vCPUs (AMD EPYC, Intel Xeon).", "optB88-vdW single point on a slab in our DFT code, with a search for lower electronic states, 2 runs (76 to 80 atoms): 45 to 78 s each on 16 vCPUs (AMD EPYC, Intel Xeon).", "RPBE single point on a slab in our DFT code, with a search for lower electronic states, 2 runs (76 to 80 atoms): 31 to 114 s each on 16 vCPUs (AMD EPYC, Intel Xeon).", "rev-vdW-DF2 force constants of an adsorbate by finite differences in our DFT code (80 atoms): 688 s on 16 vCPUs (Intel Xeon)."]}